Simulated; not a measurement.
{"formula": "MnAlSi", "space_group": "Pnma", "property": "dielectric response", "method": {"name": "r²SCAN perturbation theory, at 0 K", "program": "dft", "known_error": "In our tests against measurements, in r²SCAN, electronic permittivities over 5, in transition metals' compounds, were typically 16% too high (12 crystals), and static ones over 40 were from 6 to 130% too high, the largest worst (8, mostly measured at room temperature)."}, "notes": ["In our tests on crystals that have gaps under 1.5 eV and no Pb or Bi, the electronic permittivity was up to 40% off.", "The indices and the reflectance, at normal incidence, hold well below the gap and above the vibrations, and the polarisability is by Clausius and Mossotti's relation. A single permittivity is a mean over directions, and the single index and the reflectance follow from the mean electronic permittivity. The principal indices are listed lowest first, and the birefringence is their spread.", "Tensors have x along a and y in the plane of a and b, and a Born tensor is that of the atom at its site's listed position, with a row for each direction of the field.", "The listed frequencies are harmonic, at Γ and transverse, with each degenerate set given once. Stability away from Γ wasn't calculated.", "The remaining notes are on the crystal's structure and ground state.", "In an intermetallic compound, boride, carbide or silicide of a transition metal, the gap in r²SCAN can be too wide as well as too narrow."], "caution": "Some of these results are doubtful; see the notes after them.", "values": {"static_permittivity": 44.3, "electronic_permittivity": 19.3, "ionic_permittivity": 25.0, "refractive_index": 4.39, "principal_refractive_indices": [4.311, 4.353, 4.513], "birefringence": 0.202, "reflectance_below_the_gap": 0.396, "electronic_polarisability_Å3_per_formula_unit": 7.29, "static_permittivity_tensor": [[47.7, 0, 0], [0, 44.1, 0], [0, 0, 41.1]], "electronic_permittivity_tensor": [[18.9, 0, 0], [0, 18.6, 0], [0, 0, 20.4]], "born_charges_e": [{"site": "Mn", "mean": -6.68, "tensor": [[-7.06, 0, -0.56], [0, -6.92, 0], [-0.21, 0, -6.06]]}, {"site": "Al", "mean": 2.94, "tensor": [[3.09, 0, -0.09], [0, 2.97, 0], [-0.22, 0, 2.76]]}, {"site": "Si", "mean": 3.74, "tensor": [[3.97, 0, -0.11], [0, 3.95, 0], [-0.28, 0, 3.3]]}], "infrared_active_frequencies_cm-1": [179, 228, 255, 283, 293, 321, 328, 331, 358, 407, 460, 520], "permittivity_that_each_adds": [0.03, 0.01, 4.34, 2.96, 6.22, 5.55, 5.22, 0.08, 0.62, 0.0, 0.0, 0.0], "other_optical_frequencies_cm-1": [175, 218, 229, 230, 238, 253, 263, 275, 279, 298, 315, 325, 335, 347, 366, 378, 384, 425, 435, 519, 520], "highest_polar_longitudinal_frequency_cm-1": 520}, "structure": {"cell": {"a": 6.014, "b": 3.022, "c": 7.819}, "sites": [["Mn", "4c", 0.1238, 0.25, 0.2446], ["Al", "4c", 0.1275, 0.25, 0.5877], ["Si", "4c", 0.1246, 0.25, 0.9047]], "relaxed_in": "r²SCAN", "starting_structure": "a calculated one from the Open Quantum Materials Database"}, "ground_state": {"method": "r²SCAN", "program": "dft", "energy_above_hull_meV_per_atom": 62, "magnetic_order": "none"}, "notes_on_the_results": {"notes": ["The k-mesh may be coarse for the vibrations. It wasn't refined further, since a small error in their forces would change the static permittivity by under 4%.", "The least direct gap is only 1.07 eV in r²SCAN, whose gaps are usually too narrow, so the electronic permittivity and the figures that follow from it may be too large. In our tests r²SCAN's ε∞ was 7% above measurement in GaAs, but 29% in Cu₂O, whose band edge has d states.", "Of the 25.0 that the ions add to the mean permittivity, 6.22 comes from the vibration at 293 cm⁻¹ (kinetic energy 43% Mn, 43% Si and 15% Al), 5.55 from that at 321 cm⁻¹ (59% Al and 39% Mn) and 5.22 from that at 328 cm⁻¹ (53% Mn, 32% Al and 15% Si). The lowest vibration that adds 0.1 or more is at 255 cm⁻¹ (61% Mn and 30% Si), and adds 4.34. The polar vibrations' mean frequency, weighted by what each adds and taken over inverse squares, is 297 cm⁻¹.", "The lowest optical vibration's kinetic energy is 38% Mn, 32% Al and 30% Si, and the highest one's 71% Al and 23% Si.", "The structure's symmetry forbids piezoelectricity.", "The remaining notes are on the crystal's structure and ground state.", "The crystal lies 62 meV per atom above another structure of this formula, one from our own calculations in space group P4/nmm."]}, "run_times": {"this_property": ["r²SCAN DFPT Γ-point phonons, permittivity and Born charges with their ground state (12 atoms, 168 k-points, further k-points of its own for the field's response): 36 s on 16 vCPUs (AMD EPYC)."]}}